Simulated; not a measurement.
{"formula": "TaVB3", "space_group": "Cmcm", "property": "optical response and colour of a metal", "method": {"name": "r²SCAN", "program": "dft", "known_error": "In our tests on 21 metals, its reflectance near 633 nm missed the measured one by 4 percentage points in the median, but by 19 to 28 in copper, TiN and AuAl₂, and in an earlier test by 38 in VN."}, "notes": ["The spectrum is that of independent particles, without local fields or spin–orbit coupling. The free electrons' damping isn't calculated, but taken as 0.1 eV. The transitions between bands are smeared by 0.1 eV, and their lifetimes, which would smooth peaks and dips, are left out.", "A reflectance is a flat surface's at normal incidence, and the colour is that of its mirror reflection in daylight. They and ε are means over polarisations. The film is free-standing and has that mean ε, and the sunlight is AM1.5G. The sphere is far smaller than the wavelength, and a value for a range is a mean over photon energy.", "The lowest plasmon is taken as the first energy at which ε₁ rises through zero with an ε₂ under 2, or under 5 if that zero is sharp. The strongest peak of energy loss can lie far higher. Over 8 eV ε₁ often grazes zero, so the plasmon can be many eV wide, and another zero could have counted. Its energy hasn't been tested against measurement."], "values": {"unscreened_plasma_energy_of_free_electrons_eV": 4.86, "least_unscreened_plasma_energy_over_polarisations_eV": 4.34, "polarisation_of_plasmon_and_onset": "along c", "lowest_plasmon_eV": 23.08, "interband_onset_eV": null, "reflectance_percent": {"450 nm": 51, "550 nm": 57, "633 nm": 58, "650 nm": 59}, "permittivity_at_633_nm": {"ε1": -3.1, "ε2": 22}, "interband_ε2": {"0.5 eV": 87, "0.75 eV": 60, "1 eV": 51, "1.25 eV": 34, "1.5 eV": 28, "2 eV": 22, "3 eV": 14, "5 eV": 10}, "plasmonic_quality_−ε1/ε2_at_633_nm": 0.14, "colour_CIELAB": {"L*": 80, "a*": 0, "b*": 6, "C*": 6}, "sunlight_absorbed_by_an_opaque_piece_percent": 37, "daylight_through_a_10_nm_film_percent": 22, "width_of_hyperbolic_range_eV": 0.0, "absorption_of_a_small_sphere_in_water_um2_per_um3": {"400 to 700 nm": 15, "700 to 1350 nm": 4.3}, "mean_interband_ε2_from_800_to_2500_nm": 49}, "structure": {"cell": {"a": 3.191, "b": 18.712, "c": 3.049}, "sites": [["Ta", "4c", 0, 0.0726, 0.25], ["V", "4c", 0, 0.7948, 0.25], ["B", "4c", 0, 0.3779, 0.25], ["B", "4c", 0, 0.4759, 0.25], ["B", "4c", 0, 0.6729, 0.25]], "relaxed_in": "r²SCAN", "starting_structure": "a calculated one from the Alexandria database"}, "ground_state": {"method": "r²SCAN", "program": "dft", "energy_above_hull_meV_per_atom": 19, "magnetic_order": "none"}, "notes_on_the_results": {"notes": ["The DFT code found the electrons' ground state again for the spectrum, with its own PAW datasets, at the structure that an earlier build had relaxed. The spectrum's ε₁ includes, at each photon energy, the part from the empty bands above those that are summed, and from the atoms' cores where their datasets allow that.", "The free electrons' plasma energy is 4.86 eV (4.9 along a, 4.3 along b and 5.3 along c). The plasmon is given for light polarised along c, where the crystal conducts best. That polarisation's ε₁ first rises through zero at 2.89 eV, but with an ε₂ of 12 that is too damped to count as a plasmon. The lowest zero that is sharp, or has little loss, is the plasmon at 23.08 eV.", "For light polarised along c, the ε₂ of the transitions between bands is already over 1 at 0.3 eV, the lowest energy that is looked at, so no onset is given. A clear window, in which it stays under 1 just above the plasmon, is looked for only where the plasmon lies under 5 eV.", "At 633 nm, by axis, ε is 0.16 + 24i along a, −3.5 + 23i along b and −5.9 + 19i along c. Depending on the polarisation, it reflects 57% along a, 59% along b and 60% along c, a contrast of 3 points.", "The absorption of a small sphere of it in water has no strong, clear peak between 0.5 and 5 eV, but rises to 42 μm² per μm³ by 5 eV. The sphere's plasmon needs ε₁ near −3.5 and a small ε₂.", "From 4.91 eV to 5.89 eV, ε₁ is negative for one polarisation and positive for another, and that is the widest of several such stretches. But to count as hyperbolic it has to be larger in size than ε₂ in both, and no such range is 0.05 eV wide. Within that stretch it comes nearest at 5.48 eV, where ε is −1.1 + 9.8i along a, 0.46 + 11i along b and 2.4 + 9.7i along c."]}, "run_times": {"this_property": ["r²SCAN single point with independent-particle optics (10 atoms, 630 k-points, 55 empty bands, k·p interpolation between 315 of the k-points): 76 s on 16 vCPUs (Intel Xeon)."]}}